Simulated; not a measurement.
{"formula": "MgPo2", "space_group": "Pa-3", "property": "electric field gradients and quadrupole couplings", "method": {"name": "r²SCAN+rVV10", "program": "dft", "known_error": "In our tests on 74 crystals, 83 quadrupole couplings of various elements lay typically 10% from the measured ones, and within 25% four times in five, though small ones can be far off."}, "notes": ["The gradients are for atoms at rest. Vzz is the tensor's principal value of largest size. A coupling is the size of eQVzz/h, for the isotope's tabulated quadrupole moment Q (Stone, IAEA, INDC(NDS)-0833, 2021).", "Spin–orbit coupling is left out, which can move the gradients at and beside Po. In our tests it moved some heavy elements' by next to nothing, and Bi's in Bi₂Se₃ by over half.", "We haven't compared a gradient at Po with measurement, so the known error doesn't cover it.", "The remaining notes are on the crystal's structure and ground state.", "Nearly all the compounds of Po from which the hull is built are copies of like elements' compounds, so a missing competing phase is likelier than usual.", "The ground state's two gaps alone don't show whether spin–orbit coupling has inverted the bands.", "Without spin–orbit coupling, the gap in r²SCAN+rVV10 of a compound of Pb, Bi or Po can be far wider than the real one, as it is in PbTe and Bi₂Te₃.", "With spin–orbit coupling a gap in r²SCAN+rVV10 is usually too narrow, unless the bands are inverted, so it needn't be nearer the real one than the gap without."], "values": {"sites": {"Mg": {"Vzz_1e21_V_per_m2": 0.28, "asymmetry": 0.0, "Vzz_axis": "along ⟨111⟩", "isotope": "25Mg", "quadrupole_coupling_size_MHz": 1.34, "highest_NQR_line_MHz": 0.401}, "Po": {"Vzz_1e21_V_per_m2": 150, "asymmetry": 0.0}}}, "structure": {"cell": {"a": 7.27}, "sites": [["Mg", "4a", 0, 0, 0], ["Po", "8c", 0.3825, 0.3825, 0.3825]], "relaxed_in": "r²SCAN+rVV10", "starting_structure": "a guess, made by putting other elements into another crystal's structure, with its cell estimated from like compounds, by learned potentials and a fit to DFT's volumes"}, "ground_state": {"method": "r²SCAN+rVV10", "program": "dft", "energy_above_hull_meV_per_atom": 7, "magnetic_order": "none"}, "notes_on_the_results": {"notes": ["Among the atoms of Mg, Vzz lies along 4 different directions."]}, "run_times": {"this_property": ["r²SCAN+rVV10 single point with electric field gradients (12 atoms, 5×5×5 k-mesh): 25 s on 4 vCPUs (Intel Xeon)."]}}